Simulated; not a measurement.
{"formula": "SrCaMo2O8", "space_group": "I-4m2", "property": "band gap under pressure", "method": {"name": "r²SCAN, from cells of slightly less and more volume with the shape and atoms relaxed, at 0 K", "program": "dft", "known_error": "In our tests of r²SCAN on nine mostly stiff crystals without moments, the gap's dE/d ln V was on average 1.0 eV from the measured one and its dE/dP 7 meV per GPa, though a soft crystal's error per GPa can be many times that."}, "notes": ["The remaining notes are on the crystal's structure and ground state.", "In a wide-gap oxide of Ti, V, Nb, Ta, Mo or W, the gap in r²SCAN is typically 0 to 15% below the measured edge of absorption, by our tests."], "caution": "Some of these results are doubtful; see the notes after them.", "values": {"gap_slope_with_pressure_meV_per_GPa": -0.4, "gap_slope_with_log_volume_eV": 0.03, "least_direct_gap_slope_with_log_volume_eV": 0.03, "hydrostatic_bulk_modulus_GPa": 71.9}, "structure": {"cell": {"a": 7.53, "c": 6.707}, "sites": [["Sr", "2a", 0, 0, 0], ["Ca", "2c", 0, 0.5, 0.25], ["Mo", "2b", 0, 0, 0.5], ["Mo", "2d", 0, 0.5, 0.75], ["O", "8i", 0.187, 0, 0.6598], ["O", "8i", 0.3184, 0, 0.084]], "relaxed_in": "r²SCAN", "starting_structure": "a calculated one from the Alexandria database"}, "ground_state": {"method": "r²SCAN", "program": "dft", "energy_above_hull_meV_per_atom": 51, "band_gap_eV": 4.28, "magnetic_order": "none"}, "notes_on_the_results": {"notes": ["With 2% less and more volume (steps of 0.02 in ln V), and the shape and atoms relaxed, the pressure changes by +1.52 and −1.36 GPa, which is a bulk modulus of 71.9 GPa. Each 1% of volume changes a by 0.37% and c by 0.26%.", "The r²SCAN gap changes by 0 meV when squeezed and by +1 meV when stretched, so dE/d ln V is 0.03 eV and dE/dP is −0.4 meV per GPa.", "The gap stays direct, so the least direct gap has nearly the same slope.", "A slope of under 1 eV in the volume is within the method's error, so even its sign is unsure."]}, "run_times": {"this_property": ["r²SCAN relaxation in a fixed cell, 5 runs (12 atoms, 192 k-points): from 9 s (1 step) to 12 s (4 steps) on 16 vCPUs (AMD EPYC), summing to 51 s.", "r²SCAN single point with band energies, 3 runs (12 atoms, 45 k-points, bands at 38 k-points): 13 to 14 s each on 4 vCPUs (AMD EPYC), summing to 41 s.", "Together these used 16 vCPU-minutes."]}}